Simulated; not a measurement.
{"material": "amorphous In₀.₈Y₀.₂O₁.₅ on GaN", "family": "amorphous insulators on GaN and silicon carbide", "design": {"channel": "GaN", "host": "In", "guest": "Y", "share": 0.2, "nitrogen": 0}, "what": "one periodic stack of amorphous In₀.₈Y₀.₂O₁.₅ and GaN(0001), with two interfaces", "formula": "Ga120In40Y10H18N120O84", "method": "Quenched from the melt with the learned potential PET-MAD, and partly relaxed in r²SCAN with the channel's inner planes held. The barriers use this stack's line-up, HSE06 edges for the channel, and dielectric-dependent PBE0 edges for the vibrating glass. The channel is two mirrored halves, whose backs are capped with hydrogen and face each other across a gap.", "check_against_measurements": {"summary": "Barriers for holes were compared with 18 photoemission values from three groups, mostly of simple oxides on GaN. A change of insulator within one group's values was 0.63 eV off, against 1.03 eV for predicting no change, but among the metal oxides alone it was hardly better than predicting no change. Barriers for electrons failed the same check (1.6 eV off, no better than no change), and oxynitrides, the interface's own dipole and the other properties are unchecked.", "properties": {"barrier for holes": {"bar": "missed, with an error in a change of 0.63 eV, where 0.5 was allowed and predicting no change gives 1.03", "least_change_taken_as_resolved": "0.65 eV"}}, "failed": {"barrier for electrons": "an error in a change of 1.63 eV, against a bar of 0.50 and 1.60 for predicting no change"}}, "known_limit": "Against 12 measured cases on GaN and SiC, ten of this method's conduction edges were within about 0.8 eV, as often high as low. MgO's was about 3 eV too low, and that of an oxide of Al and Ti 1.5 eV too high. So a change in the barrier for electrons between insulators was no better than predicting none.", "caveats": ["By our own rule, a cell is partly crystallised if its cations' strongest Bragg peak is over half a perfect crystal's. Glassy ones have 0.15 to 0.4 of it, and some lie between.", "The hybrid's gaps of these glasses can miss those of real films by about 2 eV either way. Silica's is 9.9 eV against a measured 8.9 (Afanas'ev and Stesmans, 2000), and MgO's barriers on GaN are 2.3 eV for holes and 0.1 for electrons, against a measured 1.2 and 2.8 (Supardan and colleagues, 2019)."], "quench_ps": 13.8, "partly_crystallised": false, "strongest_bragg_peak_of_the_cations": 0.254, "barriers_ev": {"electrons": -1.727, "holes": 1.655}, "r2scan_gap_at_one_k_point_ev": 0.96, "largest_force_left_ev_angstrom": 0.132, "structure_from_learned_potential": {"lattice_angstrom": [[9.567, 5.524, 0.0], [-9.567, 5.524, 0.0], [0.0, 0.0, 48.179]], "sites_fractional": [["Ga", 0.0017, 0.5028, 0.5815], ["Ga", 0.1662, 0.835, 0.5831], ["Ga", 0.9986, 0.0013, 0.5827], ["Ga", 0.1681, 0.3347, 0.5816], ["Ga", 0.3321, 0.6669, 0.5827], ["Ga", 0.3342, 0.1714, 0.5851], ["Ga", 0.5011, 0.5015, 0.5821], ["Ga", 0.6661, 0.8352, 0.5824], ["Ga", 0.4976, 0.9995, 0.5835], ["Ga", 0.6655, 0.335, 0.5812], ["Ga", 0.8347, 0.671, 0.5818], ["Ga", 0.8298, 0.1669, 0.5834], ["N", 0.1667, 0.6692, 0.5689], ["N", 0.3327, 0.003, 0.5701], ["N", 0.1665, 0.1669, 0.5692], ["N", 0.3342, 0.5023, 0.5687], ["N", 0.4992, 0.8339, 0.5693], ["N", 0.498, 0.3335, 0.5689], ["N", 0.6672, 0.6697, 0.5688], ["N", 0.8323, 0.0021, 0.5694], ["N", 0.6647, 0.1659, 0.5691], ["N", 0.8349, 0.5028, 0.5688], ["N", 0.0014, 0.8364, 0.5688], ["N", 0.9978, 0.3332, 0.5695], ["Ga", 0.167, 0.6674, 0.5286], ["Ga", 0.3335, 0.0009, 0.5295], ["Ga", 0.1672, 0.1664, 0.529], ["Ga", 0.3337, 0.5006, 0.5286], ["Ga", 0.4999, 0.8336, 0.5289], ["Ga", 0.4989, 0.3327, 0.5288], ["Ga", 0.6666, 0.6671, 0.5286], ["Ga", 0.8334, 0.0004, 0.5289], ["Ga", 0.6663, 0.166, 0.5289], ["Ga", 0.8336, 0.5005, 0.5285], ["Ga", 0.0006, 0.8339, 0.5287], ["Ga", 0.9994, 0.3329, 0.5288], ["N", 0.0, 0.5, 0.5152], ["N", 0.1667, 0.8333, 0.5152], ["N", 0.0, 0.0, 0.5152], ["N", 0.1667, 0.3333, 0.5152], ["N", 0.3333, 0.6667, 0.5152], ["N", 0.3333, 0.1667, 0.5152], ["N", 0.5, 0.5, 0.5152], ["N", 0.6667, 0.8333, 0.5152], ["N", 0.5, 0.0, 0.5152], ["N", 0.6667, 0.3333, 0.5152], ["N", 0.8333, 0.6667, 0.5152], ["N", 0.8333, 0.1667, 0.5152], ["Ga", 0.0, 0.5, 0.4745], ["Ga", 0.1667, 0.8333, 0.4745], ["Ga", 0.0, 0.0, 0.4745], ["Ga", 0.1667, 0.3333, 0.4745], ["Ga", 0.3333, 0.6667, 0.4745], ["Ga", 0.3333, 0.1667, 0.4745], ["Ga", 0.5, 0.5, 0.4745], ["Ga", 0.6667, 0.8333, 0.4745], ["Ga", 0.5, 0.0, 0.4745], ["Ga", 0.6667, 0.3333, 0.4745], ["Ga", 0.8333, 0.6667, 0.4745], ["Ga", 0.8333, 0.1667, 0.4745], ["N", 0.1667, 0.6667, 0.4613], ["N", 0.3333, 1.0, 0.4613], ["N", 0.1667, 0.1667, 0.4613], ["N", 0.3333, 0.5, 0.4613], ["N", 0.5, 0.8333, 0.4613], ["N", 0.5, 0.3333, 0.4613], ["N", 0.6667, 0.6667, 0.4613], ["N", 0.8333, 1.0, 0.4613], ["N", 0.6667, 0.1667, 0.4613], ["N", 0.8333, 0.5, 0.4613], ["N", 0.0, 0.8333, 0.4613], ["N", 1.0, 0.3333, 0.4613], ["Ga", 0.1667, 0.6667, 0.4206], ["Ga", 0.3333, 1.0, 0.4206], ["Ga", 0.1667, 0.1667, 0.4206], ["Ga", 0.3333, 0.5, 0.4206], ["Ga", 0.5, 0.8333, 0.4206], ["Ga", 0.5, 0.3333, 0.4206], ["Ga", 0.6667, 0.6667, 0.4206], ["Ga", 0.8333, 1.0, 0.4206], ["Ga", 0.6667, 0.1667, 0.4206], ["Ga", 0.8333, 0.5, 0.4206], ["Ga", 0.0, 0.8333, 0.4206], ["Ga", 1.0, 0.3333, 0.4206], ["N", 0.0, 0.5, 0.4074], ["N", 0.1667, 0.8333, 0.4074], ["N", 0.0, 0.0, 0.4074], ["N", 0.1667, 0.3333, 0.4074], ["N", 0.3333, 0.6667, 0.4074], ["N", 0.3333, 0.1667, 0.4074], ["N", 0.5, 0.5, 0.4074], ["N", 0.6667, 0.8333, 0.4074], ["N", 0.5, 0.0, 0.4074], ["N", 0.6667, 0.3333, 0.4074], ["N", 0.8333, 0.6667, 0.4074], ["N", 0.8333, 0.1667, 0.4074], ["Ga", 0.0, 0.5, 0.3667], ["Ga", 0.1667, 0.8333, 0.3667], ["Ga", 0.0, 0.0, 0.3667], ["Ga", 0.1667, 0.3333, 0.3667], ["Ga", 0.3333, 0.6667, 0.3667], ["Ga", 0.3333, 0.1667, 0.3667], ["Ga", 0.5, 0.5, 0.3667], ["Ga", 0.6667, 0.8333, 0.3667], ["Ga", 0.5, 0.0, 0.3667], ["Ga", 0.6667, 0.3333, 0.3667], ["Ga", 0.8333, 0.6667, 0.3667], ["Ga", 0.8333, 0.1667, 0.3667], ["N", 0.1667, 0.6667, 0.3534], ["N", 0.3333, 1.0, 0.3534], ["N", 0.1667, 0.1667, 0.3534], ["N", 0.3333, 0.5, 0.3534], ["N", 0.5, 0.8333, 0.3534], ["N", 0.5, 0.3333, 0.3534], ["N", 0.6667, 0.6667, 0.3534], ["N", 0.8333, 1.0, 0.3534], ["N", 0.6667, 0.1667, 0.3534], ["N", 0.8333, 0.5, 0.3534], ["N", 0.0, 0.8333, 0.3534], ["N", 1.0, 0.3333, 0.3534], ["H", 0.3333, 1.0, 0.3323], ["H", 0.1667, 0.1667, 0.3323], ["H", 0.3333, 0.5, 0.3323], ["H", 0.5, 0.8333, 0.3323], ["H", 0.6667, 0.6667, 0.3323], ["H", 0.6667, 0.1667, 0.3323], ["H", 0.8333, 0.5, 0.3323], ["H", 0.0, 0.8333, 0.3323], ["H", 1.0, 0.3333, 0.3323], ["Ga", 0.9978, 0.5026, 0.9997], ["Ga", 0.1707, 0.8328, 0.0011], ["Ga", 0.0008, 0.9991, 0.001], ["Ga", 0.1701, 0.3342, 0.0003], ["Ga", 0.3375, 0.6644, 0.9978], ["Ga", 0.3329, 0.1635, 0.9998], ["Ga", 0.503, 0.4942, 0.9977], ["Ga", 0.6664, 0.8322, 0.9967], ["Ga", 0.5029, 0.9991, 0.0004], ["Ga", 0.6662, 0.3298, 0.9997], ["Ga", 0.8333, 0.6674, 0.0014], ["Ga", 0.8428, 0.1689, 0.9996], ["N", 0.1706, 0.665, 0.0128], ["N", 0.3365, 1.0, 0.0137], ["N", 0.168, 0.1665, 0.0139], ["N", 0.3396, 0.5006, 0.0122], ["N", 0.5003, 0.8314, 0.0128], ["N", 0.5007, 0.3299, 0.013], ["N", 0.664, 0.665, 0.0126], ["N", 0.8322, 0.9974, 0.0128], ["N", 0.6715, 0.1662, 0.0127], ["N", 0.8293, 0.4974, 0.0137], ["N", 0.0034, 0.8327, 0.014], ["N", 0.0042, 0.3376, 0.0136], ["Ga", 0.1678, 0.6661, 0.0533], ["Ga", 0.334, 0.0003, 0.0539], ["Ga", 0.167, 0.1668, 0.0539], ["Ga", 0.3348, 0.5007, 0.053], ["Ga", 0.5002, 0.8325, 0.0531], ["Ga", 0.5003, 0.3335, 0.0534], ["Ga", 0.6655, 0.6667, 0.053], ["Ga", 0.8322, 0.999, 0.0532], ["Ga", 0.6676, 0.1668, 0.0534], ["Ga", 0.8328, 0.4994, 0.0538], ["Ga", 0.0006, 0.8333, 0.0541], ["Ga", 0.0006, 0.334, 0.0536], ["N", 0.0, 0.5, 0.0672], ["N", 0.1667, 0.8333, 0.0672], ["N", 0.0, 0.0, 0.0672], ["N", 0.1667, 0.3333, 0.0672], ["N", 0.3333, 0.6667, 0.0672], ["N", 0.3333, 0.1667, 0.0672], ["N", 0.5, 0.5, 0.0672], ["N", 0.6667, 0.8333, 0.0672], ["N", 0.5, 0.0, 0.0672], ["N", 0.6667, 0.3333, 0.0672], ["N", 0.8333, 0.6667, 0.0672], ["N", 0.8333, 0.1667, 0.0672], ["Ga", 0.0, 0.5, 0.1078], ["Ga", 0.1667, 0.8333, 0.1078], ["Ga", 0.0, 0.0, 0.1078], ["Ga", 0.1667, 0.3333, 0.1078], ["Ga", 0.3333, 0.6667, 0.1078], ["Ga", 0.3333, 0.1667, 0.1078], ["Ga", 0.5, 0.5, 0.1078], ["Ga", 0.6667, 0.8333, 0.1078], ["Ga", 0.5, 0.0, 0.1078], ["Ga", 0.6667, 0.3333, 0.1078], ["Ga", 0.8333, 0.6667, 0.1078], ["Ga", 0.8333, 0.1667, 0.1078], ["N", 0.1667, 0.6667, 0.1211], ["N", 0.3333, 1.0, 0.1211], ["N", 0.1667, 0.1667, 0.1211], ["N", 0.3333, 0.5, 0.1211], ["N", 0.5, 0.8333, 0.1211], ["N", 0.5, 0.3333, 0.1211], ["N", 0.6667, 0.6667, 0.1211], ["N", 0.8333, 1.0, 0.1211], ["N", 0.6667, 0.1667, 0.1211], ["N", 0.8333, 0.5, 0.1211], ["N", 0.0, 0.8333, 0.1211], ["N", 1.0, 0.3333, 0.1211], ["Ga", 0.1667, 0.6667, 0.1617], ["Ga", 0.3333, 1.0, 0.1617], ["Ga", 0.1667, 0.1667, 0.1617], ["Ga", 0.3333, 0.5, 0.1617], ["Ga", 0.5, 0.8333, 0.1617], ["Ga", 0.5, 0.3333, 0.1617], ["Ga", 0.6667, 0.6667, 0.1617], ["Ga", 0.8333, 1.0, 0.1617], ["Ga", 0.6667, 0.1667, 0.1617], ["Ga", 0.8333, 0.5, 0.1617], ["Ga", 0.0, 0.8333, 0.1617], ["Ga", 1.0, 0.3333, 0.1617], ["N", 0.0, 0.5, 0.175], ["N", 0.1667, 0.8333, 0.175], ["N", 0.0, 0.0, 0.175], ["N", 0.1667, 0.3333, 0.175], ["N", 0.3333, 0.6667, 0.175], ["N", 0.3333, 0.1667, 0.175], ["N", 0.5, 0.5, 0.175], ["N", 0.6667, 0.8333, 0.175], ["N", 0.5, 0.0, 0.175], ["N", 0.6667, 0.3333, 0.175], ["N", 0.8333, 0.6667, 0.175], ["N", 0.8333, 0.1667, 0.175], ["Ga", 0.0, 0.5, 0.2156], ["Ga", 0.1667, 0.8333, 0.2156], ["Ga", 0.0, 0.0, 0.2156], ["Ga", 0.1667, 0.3333, 0.2156], ["Ga", 0.3333, 0.6667, 0.2156], ["Ga", 0.3333, 0.1667, 0.2156], ["Ga", 0.5, 0.5, 0.2156], ["Ga", 0.6667, 0.8333, 0.2156], ["Ga", 0.5, 0.0, 0.2156], ["Ga", 0.6667, 0.3333, 0.2156], ["Ga", 0.8333, 0.6667, 0.2156], ["Ga", 0.8333, 0.1667, 0.2156], ["N", 0.1667, 0.6667, 0.2289], ["N", 0.3333, 1.0, 0.2289], ["N", 0.1667, 0.1667, 0.2289], ["N", 0.3333, 0.5, 0.2289], ["N", 0.5, 0.8333, 0.2289], ["N", 0.5, 0.3333, 0.2289], ["N", 0.6667, 0.6667, 0.2289], ["N", 0.8333, 1.0, 0.2289], ["N", 0.6667, 0.1667, 0.2289], ["N", 0.8333, 0.5, 0.2289], ["N", 0.0, 0.8333, 0.2289], ["N", 1.0, 0.3333, 0.2289], ["H", 0.3333, 1.0, 0.2501], ["H", 0.1667, 0.1667, 0.2501], ["H", 0.3333, 0.5, 0.2501], ["H", 0.5, 0.8333, 0.2501], ["H", 0.6667, 0.6667, 0.2501], ["H", 0.6667, 0.1667, 0.2501], ["H", 0.8333, 0.5, 0.2501], ["H", 0.0, 0.8333, 0.2501], ["H", 1.0, 0.3333, 0.2501], ["O", 0.4846, 0.6448, 0.6645], ["In", 0.2448, 0.0225, 0.8836], ["In", 0.1693, 0.6792, 0.645], ["O", 0.027, 0.3877, 0.7916], ["O", 0.063, 0.792, 0.8588], ["O", 0.6444, 0.9986, 0.6724], ["O", 0.7081, 0.5334, 0.6702], ["O", 0.0555, 0.9711, 0.9061], ["O", 0.2012, 0.4285, 0.7308], ["O", 0.8502, 0.3442, 0.9153], ["O", 0.0993, 0.8324, 0.7437], ["O", 0.5063, 0.0051, 0.9618], ["O", 0.309, 0.872, 0.9001], ["O", 0.8905, 0.2633, 0.714], ["O", 0.7066, 0.661, 0.9103], ["O", 0.9488, 0.654, 0.8031], ["In", 0.6337, 0.1338, 0.8088], ["O", 0.7154, 0.6514, 0.8469], ["O", 0.3468, 0.5195, 0.7803], ["In", 0.5109, 0.5566, 0.8053], ["Y", 0.0478, 0.3987, 0.9375], ["O", 0.3258, 0.6754, 0.6206], ["O", 0.8323, 0.6717, 0.6198], ["In", 0.8979, 0.2879, 0.7562], ["O", 0.3305, 0.2122, 0.9048], ["In", 0.7229, 0.8876, 0.8347], ["In", 0.8353, 0.0025, 0.647], ["O", 0.1809, 0.4495, 0.6731], ["O", 0.1483, 0.0731, 0.8486], ["O", 0.4544, 0.3151, 0.739], ["O", 0.2086, 0.2158, 0.79], ["In", 0.5744, 0.4609, 0.7028], ["O", 0.174, 0.162, 0.7268], ["In", 0.1861, 0.5577, 0.7616], ["O", 0.7456, 0.4822, 0.7286], ["O", 0.0088, 0.163, 0.6663], ["In", 0.3474, 0.1546, 0.704], ["In", 0.6187, 0.3473, 0.7631], ["O", 0.521, 0.8262, 0.8527], ["O", 0.2157, 0.6994, 0.7934], ["In", 0.2968, 0.3446, 0.7551], ["O", 0.0674, 0.2876, 0.8451], ["O", 0.1812, 0.8398, 0.9625], ["O", 0.5767, 0.2942, 0.8082], ["In", 0.0148, 0.1926, 0.8067], ["O", 0.0115, 0.9997, 0.9632], ["In", 0.0599, 0.8719, 0.821], ["O", 0.5937, 0.7713, 0.8011], ["In", 0.0192, 0.1247, 0.8731], ["O", 0.3731, 0.3418, 0.6842], ["Y", 0.3507, 0.6122, 0.7009], ["O", 0.6803, 0.1405, 0.8508], ["In", 0.3921, 0.7677, 0.8183], ["O", 0.6572, 0.3145, 0.9599], ["O", 0.1585, 0.8332, 0.6217], ["O", 0.1712, 0.3479, 0.6193], ["O", 0.3281, 0.7796, 0.6759], ["In", 0.3394, 0.4191, 0.6464], ["O", 0.8431, 0.8336, 0.7472], ["In", 0.6701, 0.6678, 0.6447], ["O", 0.9817, 0.5128, 0.7465], ["O", 0.2175, 0.6208, 0.8475], ["In", 0.7401, 0.2982, 0.8792], ["O", 0.675, 0.3368, 0.6188], ["In", 0.6935, 0.1509, 0.9418], ["In", 0.7499, 0.9309, 0.7717], ["O", 0.9294, 0.9392, 0.8041], ["O", 0.6532, 0.8309, 0.9591], ["O", 0.2896, 0.7264, 0.7341], ["In", 0.7507, 0.5123, 0.8227], ["Y", 0.1611, 0.1697, 0.9375], ["O", 0.8682, 0.191, 0.9617], ["In", 0.5962, 0.0608, 0.7124], ["O", 0.7994, 0.8366, 0.6734], ["O", 0.8667, 0.4565, 0.8479], ["O", 0.4291, 0.4236, 0.8406], ["O", 0.4234, 0.5478, 0.9004], ["In", 0.4928, 0.8285, 0.6452], ["O", 0.5031, 0.9971, 0.6216], ["In", 0.5035, 0.9816, 0.8732], ["Y", 0.8778, 0.7784, 0.8834], ["In", 0.8302, 0.5081, 0.6404], ["O", 0.009, 0.5099, 0.621], ["O", 0.467, 0.9494, 0.7944], ["O", 0.9881, 0.9917, 0.6208], ["Y", 0.3421, 0.1857, 0.8228], ["O", 0.6873, 0.2053, 0.7649], ["Y", 0.6316, 0.1756, 0.6486], ["In", 0.5404, 0.6524, 0.9373], ["O", 0.6735, 0.5429, 0.7838], ["In", 0.5646, 0.517, 0.8785], ["O", 0.5435, 0.6188, 0.7198], ["O", 0.5588, 0.2064, 0.6912], ["In", 0.8986, 0.457, 0.7034], ["O", 0.6538, 0.936, 0.7343], ["O", 0.9786, 0.687, 0.9111], ["O", 0.8384, 0.6777, 0.9636], ["In", 0.4859, 0.2911, 0.935], ["O", 0.8344, 0.9447, 0.8699], ["O", 0.3267, 0.1794, 0.6232], ["In", 0.1989, 0.817, 0.705], ["O", 0.3838, 0.0505, 0.8513], ["O", 0.1625, 0.5478, 0.9041], ["O", 0.7791, 0.0619, 0.8072], ["In", 0.0108, 0.8346, 0.944], ["In", 0.131, 0.6862, 0.8838], ["O", 0.5862, 0.1163, 0.9057], ["O", 0.8461, 0.3557, 0.6647], ["In", 0.0078, 0.3319, 0.6436], ["In", 0.3037, 0.8885, 0.7653], ["O", 0.5088, 0.5069, 0.6198], ["Y", 0.0714, 0.0123, 0.7607], ["O", 0.327, 0.1632, 0.9619], ["O", 0.0967, 0.2712, 0.9039], ["O", 0.0371, 0.6428, 0.6818], ["In", 0.3432, 0.8359, 0.9421], ["O", 0.3868, 0.0059, 0.7281], ["O", 0.9769, 0.5122, 0.9623], ["O", 0.9476, 0.1288, 0.7633], ["O", 0.5165, 0.4767, 0.9588], ["O", 0.6681, 0.8395, 0.6215], ["In", 0.0457, 0.5383, 0.8207], ["In", 0.7146, 0.8132, 0.7112], ["Y", 0.2359, 0.4534, 0.875], ["Y", 0.8933, 0.6581, 0.7573], ["O", 0.2202, 0.9857, 0.7926], ["O", 0.6347, 0.3947, 0.8986], ["O", 0.3459, 0.6647, 0.9584], ["O", 0.172, 0.336, 0.9625], ["In", 0.0826, 0.2627, 0.7026], ["In", 0.1606, 0.0063, 0.6408], ["O", 0.826, 0.1657, 0.6225], ["Y", 0.8074, 0.513, 0.9351], ["O", 0.2032, 0.9817, 0.6812]]}, "structure_after_r2scan": {"lattice_angstrom": [[9.567, 5.524, 0.0], [-9.567, 5.524, 0.0], [0.0, 0.0, 48.179]], "sites_fractional": [["Ga", 0.002, 0.5043, 0.5817], ["Ga", 0.1663, 0.8355, 0.5825], ["Ga", 0.9982, 0.0027, 0.5823], ["Ga", 0.1685, 0.3376, 0.5823], ["Ga", 0.3341, 0.6696, 0.5833], ["Ga", 0.3328, 0.1692, 0.5833], ["Ga", 0.5023, 0.5058, 0.582], ["Ga", 0.6672, 0.8382, 0.5825], ["Ga", 0.4994, 0.0019, 0.5836], ["Ga", 0.6664, 0.337, 0.5817], ["Ga", 0.8351, 0.6725, 0.5819], ["Ga", 0.8315, 0.169, 0.5837], ["N", 0.168, 0.6702, 0.5692], ["N", 0.3337, 0.0034, 0.5699], ["N", 0.1667, 0.1695, 0.5694], ["N", 0.3344, 0.5042, 0.5691], ["N", 0.5002, 0.8361, 0.5695], ["N", 0.4981, 0.3357, 0.5694], ["N", 0.6681, 0.6722, 0.569], ["N", 0.8329, 0.0044, 0.5694], ["N", 0.6663, 0.1686, 0.5695], ["N", 0.8354, 0.5045, 0.569], ["N", 0.0017, 0.8379, 0.5688], ["N", 0.9994, 0.3352, 0.5699], ["Ga", 0.1672, 0.6674, 0.5286], ["Ga", 0.3337, 0.0007, 0.529], ["Ga", 0.1669, 0.167, 0.5288], ["Ga", 0.3335, 0.5009, 0.5287], ["Ga", 0.4999, 0.8337, 0.5289], ["Ga", 0.4993, 0.3333, 0.5287], ["Ga", 0.6669, 0.6676, 0.5285], ["Ga", 0.8332, 0.0007, 0.5288], ["Ga", 0.6666, 0.1664, 0.5289], ["Ga", 0.8337, 0.5007, 0.5285], ["Ga", 0.0004, 0.834, 0.5285], ["Ga", 0.9997, 0.3331, 0.5289], ["N", 0.0, 0.5, 0.5152], ["N", 0.1667, 0.8333, 0.5152], ["N", 0.0, 0.0, 0.5152], ["N", 0.1667, 0.3333, 0.5152], ["N", 0.3333, 0.6667, 0.5152], ["N", 0.3333, 0.1667, 0.5152], ["N", 0.5, 0.5, 0.5152], ["N", 0.6667, 0.8333, 0.5152], ["N", 0.5, 0.0, 0.5152], ["N", 0.6667, 0.3333, 0.5152], ["N", 0.8333, 0.6667, 0.5152], ["N", 0.8333, 0.1667, 0.5152], ["Ga", 0.0, 0.5, 0.4745], ["Ga", 0.1667, 0.8333, 0.4745], ["Ga", 0.0, 0.0, 0.4745], ["Ga", 0.1667, 0.3333, 0.4745], ["Ga", 0.3333, 0.6667, 0.4745], ["Ga", 0.3333, 0.1667, 0.4745], ["Ga", 0.5, 0.5, 0.4745], ["Ga", 0.6667, 0.8333, 0.4745], ["Ga", 0.5, 0.0, 0.4745], ["Ga", 0.6667, 0.3333, 0.4745], ["Ga", 0.8333, 0.6667, 0.4745], ["Ga", 0.8333, 0.1667, 0.4745], ["N", 0.1667, 0.6667, 0.4613], ["N", 0.3333, 1.0, 0.4613], ["N", 0.1667, 0.1667, 0.4613], ["N", 0.3333, 0.5, 0.4613], ["N", 0.5, 0.8333, 0.4613], ["N", 0.5, 0.3333, 0.4613], ["N", 0.6667, 0.6667, 0.4613], ["N", 0.8333, 1.0, 0.4613], ["N", 0.6667, 0.1667, 0.4613], ["N", 0.8333, 0.5, 0.4613], ["N", 0.0, 0.8333, 0.4613], ["N", 1.0, 0.3333, 0.4613], ["Ga", 0.1667, 0.6667, 0.4206], ["Ga", 0.3333, 1.0, 0.4206], ["Ga", 0.1667, 0.1667, 0.4206], ["Ga", 0.3333, 0.5, 0.4206], ["Ga", 0.5, 0.8333, 0.4206], ["Ga", 0.5, 0.3333, 0.4206], ["Ga", 0.6667, 0.6667, 0.4206], ["Ga", 0.8333, 1.0, 0.4206], ["Ga", 0.6667, 0.1667, 0.4206], ["Ga", 0.8333, 0.5, 0.4206], ["Ga", 0.0, 0.8333, 0.4206], ["Ga", 1.0, 0.3333, 0.4206], ["N", 0.0, 0.5, 0.4074], ["N", 0.1667, 0.8333, 0.4074], ["N", 0.0, 0.0, 0.4074], ["N", 0.1667, 0.3333, 0.4074], ["N", 0.3333, 0.6667, 0.4074], ["N", 0.3333, 0.1667, 0.4074], ["N", 0.5, 0.5, 0.4074], ["N", 0.6667, 0.8333, 0.4074], ["N", 0.5, 0.0, 0.4074], ["N", 0.6667, 0.3333, 0.4074], ["N", 0.8333, 0.6667, 0.4074], ["N", 0.8333, 0.1667, 0.4074], ["Ga", 0.0, 0.5, 0.3667], ["Ga", 0.1667, 0.8333, 0.3667], ["Ga", 0.0, 0.0, 0.3667], ["Ga", 0.1667, 0.3333, 0.3667], ["Ga", 0.3333, 0.6667, 0.3667], ["Ga", 0.3333, 0.1667, 0.3667], ["Ga", 0.5, 0.5, 0.3667], ["Ga", 0.6667, 0.8333, 0.3667], ["Ga", 0.5, 0.0, 0.3667], ["Ga", 0.6667, 0.3333, 0.3667], ["Ga", 0.8333, 0.6667, 0.3667], ["Ga", 0.8333, 0.1667, 0.3667], ["N", 0.1667, 0.6667, 0.3534], ["N", 0.3333, 1.0, 0.3534], ["N", 0.1667, 0.1667, 0.3534], ["N", 0.3333, 0.5, 0.3534], ["N", 0.5, 0.8333, 0.3534], ["N", 0.5, 0.3333, 0.3534], ["N", 0.6667, 0.6667, 0.3534], ["N", 0.8333, 1.0, 0.3534], ["N", 0.6667, 0.1667, 0.3534], ["N", 0.8333, 0.5, 0.3534], ["N", 0.0, 0.8333, 0.3534], ["N", 1.0, 0.3333, 0.3534], ["H", 0.3333, 1.0, 0.3323], ["H", 0.1667, 0.1667, 0.3323], ["H", 0.3333, 0.5, 0.3323], ["H", 0.5, 0.8333, 0.3323], ["H", 0.6667, 0.6667, 0.3323], ["H", 0.6667, 0.1667, 0.3323], ["H", 0.8333, 0.5, 0.3323], ["H", 0.0, 0.8333, 0.3323], ["H", 1.0, 0.3333, 0.3323], ["Ga", 0.9968, 0.5006, 0.9995], ["Ga", 0.1687, 0.831, 0.0009], ["Ga", 0.9984, 0.9958, 0.0009], ["Ga", 0.1689, 0.3324, 0.0005], ["Ga", 0.336, 0.6621, 0.9981], ["Ga", 0.3304, 0.1612, 0.0006], ["Ga", 0.5019, 0.4926, 0.9985], ["Ga", 0.6647, 0.8297, 0.9966], ["Ga", 0.501, 0.9974, 0.0003], ["Ga", 0.6654, 0.3275, 0.9998], ["Ga", 0.8315, 0.6643, 0.0009], ["Ga", 0.8423, 0.1672, 0.9997], ["N", 0.1692, 0.6635, 0.0125], ["N", 0.3349, 0.9975, 0.0136], ["N", 0.1653, 0.1639, 0.0138], ["N", 0.3383, 0.4986, 0.0124], ["N", 0.4995, 0.8299, 0.0125], ["N", 0.4998, 0.3278, 0.013], ["N", 0.6637, 0.6637, 0.0124], ["N", 0.8307, 0.9951, 0.0126], ["N", 0.6704, 0.1639, 0.0125], ["N", 0.8287, 0.4955, 0.0135], ["N", 0.0013, 0.8298, 0.0137], ["N", 0.0035, 0.3365, 0.0134], ["Ga", 0.1675, 0.6659, 0.0534], ["Ga", 0.3337, 0.9998, 0.054], ["Ga", 0.1664, 0.1665, 0.054], ["Ga", 0.3345, 0.5004, 0.0533], ["Ga", 0.5001, 0.8324, 0.0531], ["Ga", 0.5002, 0.3332, 0.0537], ["Ga", 0.6657, 0.6667, 0.0531], ["Ga", 0.832, 0.9987, 0.0533], ["Ga", 0.6674, 0.1664, 0.0535], ["Ga", 0.8327, 0.4993, 0.0538], ["Ga", 0.0003, 0.8329, 0.0541], ["Ga", 0.0005, 0.334, 0.0537], ["N", 0.0, 0.5, 0.0672], ["N", 0.1667, 0.8333, 0.0672], ["N", 0.0, 0.0, 0.0672], ["N", 0.1667, 0.3333, 0.0672], ["N", 0.3333, 0.6667, 0.0672], ["N", 0.3333, 0.1667, 0.0672], ["N", 0.5, 0.5, 0.0672], ["N", 0.6667, 0.8333, 0.0672], ["N", 0.5, 0.0, 0.0672], ["N", 0.6667, 0.3333, 0.0672], ["N", 0.8333, 0.6667, 0.0672], ["N", 0.8333, 0.1667, 0.0672], ["Ga", 0.0, 0.5, 0.1078], ["Ga", 0.1667, 0.8333, 0.1078], ["Ga", 0.0, 0.0, 0.1078], ["Ga", 0.1667, 0.3333, 0.1078], ["Ga", 0.3333, 0.6667, 0.1078], ["Ga", 0.3333, 0.1667, 0.1078], ["Ga", 0.5, 0.5, 0.1078], ["Ga", 0.6667, 0.8333, 0.1078], ["Ga", 0.5, 0.0, 0.1078], ["Ga", 0.6667, 0.3333, 0.1078], ["Ga", 0.8333, 0.6667, 0.1078], ["Ga", 0.8333, 0.1667, 0.1078], ["N", 0.1667, 0.6667, 0.1211], ["N", 0.3333, 1.0, 0.1211], ["N", 0.1667, 0.1667, 0.1211], ["N", 0.3333, 0.5, 0.1211], ["N", 0.5, 0.8333, 0.1211], ["N", 0.5, 0.3333, 0.1211], ["N", 0.6667, 0.6667, 0.1211], ["N", 0.8333, 1.0, 0.1211], ["N", 0.6667, 0.1667, 0.1211], ["N", 0.8333, 0.5, 0.1211], ["N", 0.0, 0.8333, 0.1211], ["N", 1.0, 0.3333, 0.1211], ["Ga", 0.1667, 0.6667, 0.1617], ["Ga", 0.3333, 1.0, 0.1617], ["Ga", 0.1667, 0.1667, 0.1617], ["Ga", 0.3333, 0.5, 0.1617], ["Ga", 0.5, 0.8333, 0.1617], ["Ga", 0.5, 0.3333, 0.1617], ["Ga", 0.6667, 0.6667, 0.1617], ["Ga", 0.8333, 1.0, 0.1617], ["Ga", 0.6667, 0.1667, 0.1617], ["Ga", 0.8333, 0.5, 0.1617], ["Ga", 0.0, 0.8333, 0.1617], ["Ga", 1.0, 0.3333, 0.1617], ["N", 0.0, 0.5, 0.175], ["N", 0.1667, 0.8333, 0.175], ["N", 0.0, 0.0, 0.175], ["N", 0.1667, 0.3333, 0.175], ["N", 0.3333, 0.6667, 0.175], ["N", 0.3333, 0.1667, 0.175], ["N", 0.5, 0.5, 0.175], ["N", 0.6667, 0.8333, 0.175], ["N", 0.5, 0.0, 0.175], ["N", 0.6667, 0.3333, 0.175], ["N", 0.8333, 0.6667, 0.175], ["N", 0.8333, 0.1667, 0.175], ["Ga", 0.0, 0.5, 0.2156], ["Ga", 0.1667, 0.8333, 0.2156], ["Ga", 0.0, 0.0, 0.2156], ["Ga", 0.1667, 0.3333, 0.2156], ["Ga", 0.3333, 0.6667, 0.2156], ["Ga", 0.3333, 0.1667, 0.2156], ["Ga", 0.5, 0.5, 0.2156], ["Ga", 0.6667, 0.8333, 0.2156], ["Ga", 0.5, 0.0, 0.2156], ["Ga", 0.6667, 0.3333, 0.2156], ["Ga", 0.8333, 0.6667, 0.2156], ["Ga", 0.8333, 0.1667, 0.2156], ["N", 0.1667, 0.6667, 0.2289], ["N", 0.3333, 1.0, 0.2289], ["N", 0.1667, 0.1667, 0.2289], ["N", 0.3333, 0.5, 0.2289], ["N", 0.5, 0.8333, 0.2289], ["N", 0.5, 0.3333, 0.2289], ["N", 0.6667, 0.6667, 0.2289], ["N", 0.8333, 1.0, 0.2289], ["N", 0.6667, 0.1667, 0.2289], ["N", 0.8333, 0.5, 0.2289], ["N", 0.0, 0.8333, 0.2289], ["N", 1.0, 0.3333, 0.2289], ["H", 0.3333, 1.0, 0.2501], ["H", 0.1667, 0.1667, 0.2501], ["H", 0.3333, 0.5, 0.2501], ["H", 0.5, 0.8333, 0.2501], ["H", 0.6667, 0.6667, 0.2501], ["H", 0.6667, 0.1667, 0.2501], ["H", 0.8333, 0.5, 0.2501], ["H", 0.0, 0.8333, 0.2501], ["H", 1.0, 0.3333, 0.2501], ["O", 0.5236, 0.696, 0.6715], ["In", 0.2422, 0.023, 0.8843], ["In", 0.1694, 0.6819, 0.6446], ["O", 0.0299, 0.385, 0.791], ["O", 0.0456, 0.7698, 0.8562], ["O", 0.6531, 0.013, 0.6729], ["O", 0.6968, 0.5344, 0.6689], ["O", 0.0472, 0.9627, 0.9048], ["O", 0.2065, 0.4257, 0.7336], ["O", 0.8499, 0.3348, 0.9145], ["O", 0.1023, 0.8298, 0.7433], ["O", 0.5012, 0.0014, 0.9613], ["O", 0.2995, 0.8677, 0.9002], ["O", 0.8743, 0.2476, 0.7146], ["O", 0.6995, 0.6405, 0.9097], ["O", 0.942, 0.6422, 0.802], ["In", 0.6246, 0.1244, 0.8059], ["O", 0.6972, 0.6137, 0.8469], ["O", 0.3613, 0.5442, 0.7872], ["In", 0.5341, 0.5685, 0.8113], ["Y", 0.049, 0.3953, 0.9371], ["O", 0.3318, 0.6845, 0.6213], ["O", 0.8326, 0.6759, 0.62], ["In", 0.8948, 0.2823, 0.7568], ["O", 0.3295, 0.2101, 0.9059], ["In", 0.7076, 0.9293, 0.8365], ["In", 0.838, 0.0098, 0.6483], ["O", 0.1299, 0.4532, 0.6818], ["O", 0.1457, 0.0632, 0.8483], ["O", 0.453, 0.3127, 0.7393], ["O", 0.222, 0.2266, 0.789], ["In", 0.5772, 0.4551, 0.7029], ["O", 0.1797, 0.1634, 0.7257], ["In", 0.1827, 0.5574, 0.7615], ["O", 0.7491, 0.4803, 0.7282], ["O", 0.0198, 0.1695, 0.6668], ["In", 0.3473, 0.1542, 0.7046], ["In", 0.6216, 0.3495, 0.762], ["O", 0.4997, 0.8067, 0.8516], ["O", 0.2084, 0.6978, 0.7927], ["In", 0.3227, 0.372, 0.7577], ["O", 0.062, 0.2738, 0.8447], ["O", 0.1758, 0.8341, 0.962], ["O", 0.573, 0.2837, 0.8074], ["In", 0.0226, 0.1903, 0.8051], ["O", 0.0052, 0.9901, 0.9629], ["In", 0.0607, 0.8683, 0.8194], ["O", 0.6182, 0.7819, 0.8035], ["In", 0.0171, 0.1137, 0.8733], ["O", 0.3713, 0.3434, 0.683], ["Y", 0.3449, 0.6045, 0.7003], ["O", 0.6685, 0.107, 0.8483], ["In", 0.3887, 0.739, 0.8142], ["O", 0.6551, 0.3082, 0.9598], ["O", 0.1579, 0.8347, 0.6211], ["O", 0.179, 0.3543, 0.6208], ["O", 0.3242, 0.776, 0.6757], ["In", 0.346, 0.3545, 0.6409], ["O", 0.8424, 0.8272, 0.745], ["In", 0.6721, 0.6786, 0.645], ["O", 0.9828, 0.5071, 0.7455], ["O", 0.2115, 0.6089, 0.8468], ["In", 0.7379, 0.2714, 0.8785], ["O", 0.6723, 0.3436, 0.6194], ["In", 0.6916, 0.142, 0.9419], ["In", 0.7591, 0.9246, 0.7708], ["O", 0.9493, 0.9519, 0.8001], ["O", 0.6517, 0.8255, 0.9586], ["O", 0.2896, 0.7219, 0.7333], ["In", 0.7508, 0.494, 0.822], ["Y", 0.1538, 0.1624, 0.9381], ["O", 0.8685, 0.1873, 0.9617], ["In", 0.6135, 0.0762, 0.7138], ["O", 0.8159, 0.8466, 0.6738], ["O", 0.8573, 0.4237, 0.8458], ["O", 0.4164, 0.4101, 0.8422], ["O", 0.4185, 0.535, 0.9008], ["In", 0.4966, 0.8402, 0.6462], ["O", 0.5056, 0.0054, 0.6218], ["In", 0.482, 0.9606, 0.8724], ["Y", 0.8642, 0.7623, 0.8812], ["In", 0.8324, 0.515, 0.6415], ["O", 0.0097, 0.5109, 0.6213], ["O", 0.4678, 0.9323, 0.7933], ["O", 0.9873, 0.9979, 0.6206], ["Y", 0.3402, 0.1856, 0.8228], ["O", 0.6808, 0.2002, 0.7624], ["Y", 0.6347, 0.1827, 0.6492], ["In", 0.5379, 0.646, 0.9369], ["O", 0.6704, 0.536, 0.7843], ["In", 0.551, 0.4853, 0.88], ["O", 0.5308, 0.5996, 0.7224], ["O", 0.5584, 0.2139, 0.6917], ["In", 0.9307, 0.4605, 0.702], ["O", 0.6547, 0.9319, 0.7339], ["O", 0.9726, 0.68, 0.9094], ["O", 0.8341, 0.6662, 0.963], ["In", 0.4811, 0.2899, 0.9373], ["O", 0.8324, 0.9339, 0.867], ["O", 0.3186, 0.1691, 0.6227], ["In", 0.2016, 0.818, 0.7045], ["O", 0.3853, 0.0561, 0.8525], ["O", 0.1627, 0.5447, 0.9035], ["O", 0.7871, 0.0749, 0.803], ["In", 0.0036, 0.8253, 0.9431], ["In", 0.1262, 0.6794, 0.8829], ["O", 0.608, 0.0845, 0.9032], ["O", 0.8434, 0.3584, 0.6649], ["In", 0.0127, 0.3373, 0.645], ["In", 0.3064, 0.887, 0.7647], ["O", 0.507, 0.5165, 0.6203], ["Y", 0.0801, 0.0149, 0.7589], ["O", 0.32, 0.1569, 0.9626], ["O", 0.0936, 0.264, 0.9034], ["O", 0.0311, 0.6544, 0.68], ["In", 0.3381, 0.8286, 0.9424], ["O", 0.3911, 0.0064, 0.7277], ["O", 0.9754, 0.5059, 0.9618], ["O", 0.9569, 0.1311, 0.7607], ["O", 0.5121, 0.4731, 0.9595], ["O", 0.6701, 0.8467, 0.6217], ["In", 0.0432, 0.5333, 0.8202], ["In", 0.6941, 0.799, 0.7087], ["Y", 0.2329, 0.4457, 0.8743], ["Y", 0.891, 0.6573, 0.7556], ["O", 0.2278, 0.9875, 0.7922], ["O", 0.6284, 0.367, 0.8985], ["O", 0.3423, 0.6586, 0.9585], ["O", 0.1698, 0.3311, 0.9625], ["In", 0.0738, 0.2539, 0.7055], ["In", 0.1442, 0.9925, 0.6416], ["O", 0.8321, 0.1723, 0.623], ["Y", 0.8064, 0.5024, 0.934], ["O", 0.2108, 0.9837, 0.6804]]}, "definitions": "The barrier for holes is the channel's valence edge less the insulator's, and that for electrons is the insulator's conduction edge less the channel's. By our own rule, the glass's valence edge passes over one filled level for every 20 anions, which in oxides usually puts it 0.2 to 0.7 eV under the highest, and with nitrogen can put it further. Its conduction edge passes over up to as many empty levels that are spread over fewer than ten atoms.", "run_times": ["r²SCAN and HSE06 on the channel's crystal (4 atoms): 11 s on 16 vCPUs (Intel Xeon).", "melt, quench and vibrations of the glass with PET-MAD, 6 runs (115 atoms): 1,136 to 2,572 s each on 4 vCPUs (AMD EPYC, Intel Xeon).", "r²SCAN relaxation of the glass in the DFT code, 6 runs (115 atoms): 101 to 477 s each on 16 vCPUs (AMD EPYC, Intel Xeon).", "levels of the glass in the DFT code, once with HSE06 and twice with dielectric-dependent PBE0, 6 runs (115 atoms): 324 to 679 s each on 16 vCPUs (AMD EPYC, Intel Xeon).", "melt and quench of the insulator on the channel with PET-MAD, 10 runs (302 atoms): 774 to 1,730 s each on 16 vCPUs (AMD EPYC, Intel Xeon).", "r²SCAN relaxation of the stack in the DFT code, 10 runs (392 atoms): 399 to 1,588 s each on 16 vCPUs (AMD EPYC, Intel Xeon)."]}